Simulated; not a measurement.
{"formula": "Ca3USc2As6", "space_group": "C2/m", "property": "electric field gradients and quadrupole couplings", "method": {"name": "r²SCAN", "program": "dft", "known_error": "In our tests on 74 crystals, 83 quadrupole couplings of various elements lay typically 10% from the measured ones, and within 25% four times in five, though small ones can be far off."}, "notes": ["The gradients are for atoms at rest. Vzz is the tensor's principal value of largest size. A coupling is the size of eQVzz/h, for the isotope's tabulated quadrupole moment Q (Stone, IAEA, INDC(NDS)-0833, 2021). A site's number counts its element's sites in the structure's order.", "Spin–orbit coupling is left out, which can move the gradients at and beside U. In our tests it moved some heavy elements' by next to nothing, and Bi's in Bi₂Se₃ by over half.", "The remaining notes are on the crystal's structure and ground state.", "With spin–orbit coupling a gap in r²SCAN is usually too narrow, so it needn't be nearer the real one than the gap without."], "structure": {"cell": {"a": 6.987, "b": 12.097, "c": 7.165, "beta": 108.91}, "sites": [["Ca", "2a", 0, 0, 0], ["Ca", "4g", 0, 0.3318, 0], ["U", "2d", 0, 0.5, 0.5], ["Sc", "4h", 0, 0.1663, 0.5], ["As", "4i", 0.2453, 0, 0.7227], ["As", "8j", 0.2392, 0.3352, 0.7239]], "relaxed_in": "r²SCAN", "starting_structure": "a calculated one from the Alexandria database"}, "values": {"sites": {"Ca1": {"Vzz_1e21_V_per_m2": -0.81, "asymmetry": 0.35, "isotope": "43Ca", "quadrupole_coupling_size_MHz": 0.8, "highest_NQR_line_MHz": 0.169}, "Ca2": {"Vzz_1e21_V_per_m2": -0.6, "asymmetry": 0.11, "isotope": "43Ca", "quadrupole_coupling_size_MHz": 0.594, "highest_NQR_line_MHz": 0.127}, "U": {"Vzz_1e21_V_per_m2": null}, "Sc": {"Vzz_1e21_V_per_m2": 0.29, "asymmetry": 0.01, "isotope": "45Sc", "quadrupole_coupling_size_MHz": 1.52, "highest_NQR_line_MHz": 0.325}, "As1": {"Vzz_1e21_V_per_m2": -3.01, "asymmetry": 0.38, "Vzz_axis": "along its bonds to Ca and U", "isotope": "75As", "quadrupole_coupling_size_MHz": 22.7, "highest_NQR_line_MHz": 11.6}, "As2": {"Vzz_1e21_V_per_m2": -2.95, "asymmetry": 0.32, "Vzz_axis": "along its bonds to Ca and U", "isotope": "75As", "quadrupole_coupling_size_MHz": 22.2, "highest_NQR_line_MHz": 11.3}}}, "ground_state": {"method": "r²SCAN", "program": "dft", "energy_above_hull_meV_per_atom": 36, "magnetic_order": "none"}, "notes_on_the_results": {"notes": ["In 10²¹ V/m², Vzz comes out as +3.62 (asymmetry 0.45) at U. That isn't given as a value, since the f shell may be partly filled, and this calculation can't be relied on for which of its orbitals are filled.", "By Löwdin's projections, As1's p orbital along the axis of Vzz holds 1.30 electrons, and the two across it 1.35 each on average; As2's p orbital along the axis of Vzz holds 1.30 electrons, and the two across it 1.35 each on average. These counts move charge from anions to cations, so they compare only between sites with like neighbours, and to about 0.03 electron. In our tests an imbalance of under 0.2 electron followed the gradient poorly.", "The remaining notes are on the crystal's structure and ground state.", "At its size, the gap in r²SCAN is typically 20 to 40% too narrow, by our tests, and can be under half the real one."]}, "run_times": {"this_property": ["r²SCAN single point with electric field gradients (12 atoms, 135 k-points): 49 s on 4 vCPUs (Intel Xeon).", "r²SCAN single point (12 atoms, 135 k-points): 69 s on 4 vCPUs (Intel Xeon).", "Together these used 7.9 vCPU-minutes."]}}